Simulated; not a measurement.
{"step": "CH2CC* → CHCC* + H*", "face": "Mo(110)", "about": "Part of a network of reactions for the thermal atomic layer deposition of Mo on itself. The slab was cut from the crystal at rev-vdW-DF2's lattice (a = 3.149 Å), and is 6.7 Å thick, with its lowest 50% of atoms held. In rev-vdW-DF2's tests of this slab with Cl, CO and an adatom, a finer k-mesh than the energies' moved an energy of adsorption by up to 0.03 eV (1.5%), a wider cell (where the site was the same) by 0.02 eV (0.8%), and more held layers by 0.02 eV (0.9%), where the percentages are of those energies' mean size. ", "method": "Plane-wave PAW DFT in our DFT code. rev-vdW-DF2 made the structures and vibrations, from starts that learned potentials proposed, and r²SCAN+rVV10, optB88-vdW and RPBE are single points on those structures. optB88-vdW is close kin to rev-vdW-DF2, so their agreement shows little, and RPBE has no dispersion, so it binds large fragments too weakly. A star marks what is adsorbed. Each fragment is alone in its cell on a clean face, where a film that grows is crowded and rough. Energies are electronic, with no zero-point energy unless they say so. The slab is Mo64, with its lowest 32 atoms held, in a cell of 1.12 nm² by 22.5 Å, with a dipole correction. Its k-mesh is 2×2 shifted for structures and 3×3 for energies, which are extrapolated from a Gaussian smearing of 0.2 eV. Each energy had a search for lower electronic states. rev-vdW-DF2's also tested for a magnet, and the other methods have spin only where it found one. Wavenumbers are with the slab held still, so by the reduced mass the stretch of a bond to one of its atoms is too low, by up to about half where that atom is much the lighter. Reactants and products are each at their lowest found, and apart, from runs that aren't among those timed here. Atoms count as bonded within 1.22 times the sum of their covalent radii plus 0.1 Å, and hollows of different stacking aren't told apart.", "search": "The learned potential PET-MAD began 18 scans and 40 guesses with the bonds half made, and refined the lowest, which it also tried at 24 other places. Another learned potential climbed from 32 copies of the lowest tops. DFT tried 2 of the lowest paths, and a lower one may exist. Moves between sites and conformers are taken to be faster than the step. One calculator jumped between all these structures, which is the likely cause of any warning on its trajectory's energy.", "known_errors": ["Against 15 barriers of small molecules on Ru, Rh, Ir and NiAl, derived from measurements (three are those of functionals that match molecular beams, one of them RPBE), the mean absolute error was 0.41 eV (46% of the mean size) in rev-vdW-DF2, 0.50 (55%) in r²SCAN+rVV10, 0.35 (39%) in optB88-vdW and 0.16 (18%) in RPBE. On average rev-vdW-DF2 put the 7 from the gas 0.56 eV (77%) too low, the 5 splittings on the surface 0.29 eV (31%) too low and the 3 recombinations 0.28 eV (22%) too high. In rev-vdW-DF2, 29 differences between them of over 0.2 eV (0.87 on average) were 58% off, and 86% had the right sign. So rev-vdW-DF2 missed our pass mark (0.2 eV and 25%, with differences under 50% off and 85% right in sign). RPBE met it. Trends between faces are barely tested. No measured case had a halogen, a precursor or a large ligand, or was on Mo or a silicide.", "A random 162 steps were searched again on PET-MAD alone, about three times as hard and from another seed. In rev-vdW-DF2 its top was over 0.1 eV lower (about 14% of a typical barrier) in 24, and that much higher in 11. Only 10 of the lower ones were converged saddles that lead to the products, and those were at most 0.5 eV lower.", "As a test of the program alone, VASP made r²SCAN+rVV10 single points on the same structures for 1099 steps of smaller fragments without spin. Its barriers differed from our DFT code's by a mean 0.004 eV (0.6% of their mean size), and by at most 0.03."], "outcome": "The top is a saddle that was converged on DFT's forces, with a negative curvature along its mode. DFT relaxations from its two sides gave the structures before and after it. Those could stop at 0.05 eV/Å, so either may be a shelf and no true minimum.", "top_above_the_reactants_eV": {"rev-vdW-DF2": 0.58, "r²SCAN+rVV10": 0.53, "optB88-vdW": 0.69, "RPBE": 0.74, "range": "0.21 eV, 33% of their mean size (0.16 eV without RPBE)"}, "reaction_energy_eV": {"rev-vdW-DF2": -0.41, "r²SCAN+rVV10": -0.52, "optB88-vdW": -0.33, "RPBE": -0.24, "range": "0.28 eV, 75% of their mean size (0.19 eV without RPBE)", "signs": "agree"}, "rates": {"about": "By transition-state theory, at kT/h over the highest in free energy of the top and the two sides, with no tunnelling, diffusion or count of equivalent paths. Where two fragments meet, a constant is per site, and is to be multiplied by both coverages. The adsorbate's atoms vibrate harmonically on a rigid slab, with imaginary modes and those under 50 cm⁻¹ raised to that, which understates the entropy of what is loosely bound.", "°C": [200, 300, 400], "forward": {"rev-vdW-DF2_zero_point_change_to_the_top_eV": -0.16, "rev-vdW-DF2_prefactor_over_the_top_at_300_°C_per_s": "4.0e+12", "log10_rate_constant_per_s": {"rev-vdW-DF2": [8.1, 8.9, 9.5], "r²SCAN+rVV10": [8.6, 9.3, 9.8], "optB88-vdW": [6.9, 8.0, 8.7], "RPBE": [6.4, 7.5, 8.3], "range": [2.2, 1.8, 1.5], "range_without_RPBE": [1.7, 1.3, 1.1]}}, "backward": {"rev-vdW-DF2_zero_point_change_to_the_top_eV": -0.02, "rev-vdW-DF2_prefactor_over_the_top_at_300_°C_per_s": "1.2e+13", "log10_rate_constant_per_s": {"rev-vdW-DF2": [2.7, 4.6, 5.9], "r²SCAN+rVV10": [2.0, 4.0, 5.4], "optB88-vdW": [2.4, 4.3, 5.7], "RPBE": [2.9, 4.7, 6.0], "range": [0.9, 0.7, 0.6], "range_without_RPBE": [0.7, 0.6, 0.5]}}}, "in_rev-vdW-DF2": {"apart": {"CH2CC*": "C to 3 Mo (×2); C to 1 Mo", "CHCC*": "C to 3 Mo (×3)", "H*": "H to 3 Mo"}, "along_the_path": {"before": {"eV_against_the_top_on_the_structures_mesh": -0.39, "parting_C3–H5_Å": 1.1, "bonded": "C to 3 Mo (×2); C to 2 Mo"}, "top": {"eV_against_the_top_on_the_structures_mesh": 0.0, "parting_C3–H5_Å": 1.44, "bonded": "C to 3 Mo (×3); H to 1 Mo"}, "after": {"eV_against_the_top_on_the_structures_mesh": -0.89, "parting_C3–H5_Å": 2.87, "bonded": "C to 3 Mo (×3); H to 3 Mo"}}, "at_the_top": {"bonds_to_the_slab_Å": {"C1–Mo(s)": [2.04, 2.16, 2.21], "C2–Mo(s)": [2.18, 2.24, 2.36], "C3–Mo(s)": [2.24, 2.29, 2.58], "H5–Mo(s)": [1.89]}, "own_bonds_Å": {"C1–C2": 1.39, "C2–C3": 1.44, "C3–H4": 1.09}, "bader_charge_e": -1.73, "bader_charges_e": {"C1": -0.73, "C2": -0.49, "C3": -0.46, "H4": 0.1, "H5": -0.15}, "work_function_eV": {"clean": 4.84, "with_it": 4.68}, "d_band_centre_of_the_bonded_atoms_when_clean_eV": -0.21, "largest_move_of_a_slab_atom_Å": 0.17, "wavenumbers_cm-1": "947i 220 330 340 398 441 512 530 670 755 952 972 1326 1450 3042", "structure_Å": "C1 0.00 0.00 1.35; C2 -1.00 0.95 1.52; C3 -0.98 2.37 1.71; H4 -0.84 2.82 2.70; H5 -2.13 3.17 1.34; Mo(s) -1.52 -0.82 0.05; Mo(s) 1.31 -0.91 0.09; Mo(s) 0.44 1.76 0.10; Mo(s) -2.50 1.80 0.09; Mo(s) -0.63 4.30 0.04"}}, "run_times": ["a search for a fragment's poses with the learned potential PET-MAD (69 atoms): 118 s on 16 vCPUs (AMD EPYC).", "a search for a step's saddles with the learned potential PET-MAD (69 atoms): 224 s on 16 vCPUs (AMD EPYC).", "rev-vdW-DF2 search for a saddle and its ends in our DFT code, with the learned potential PET-MAD choosing the steps (69 atoms): 414 s on 16 vCPUs (AMD EPYC).", "rev-vdW-DF2 relaxation of a slab in our DFT code (64 atoms): 29 s on 16 vCPUs (AMD EPYC).", "rev-vdW-DF2 single point on a slab in our DFT code, with a search for lower electronic states, 3 runs (64 to 69 atoms): 19 to 314 s each on 16 vCPUs (AMD EPYC).", "r²SCAN+rVV10 single point on a slab in our DFT code, with a search for lower electronic states, 2 runs (64 to 69 atoms): 107 to 123 s each on 16 vCPUs (AMD EPYC).", "optB88-vdW single point on a slab in our DFT code, with a search for lower electronic states, 2 runs (64 to 69 atoms): 36 to 37 s each on 16 vCPUs (AMD EPYC).", "RPBE single point on a slab in our DFT code, with a search for lower electronic states, 2 runs (64 to 69 atoms): 32 to 33 s each on 16 vCPUs (AMD EPYC).", "searches for saddles and their ends with a learned potential, and not DFT (69 atoms): 20 s on one shared H100.", "rev-vdW-DF2 force constants of an adsorbate by finite differences in our DFT code (69 atoms): 366 s on 16 vCPUs (AMD EPYC)."]}